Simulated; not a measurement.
{"formula": "C32H28Co3N6O10", "space_group": "P-1", "property": "relaxed structure and formation energy", "method": {"name": "r²SCAN+rVV10", "program": "dft", "known_error": "On molecular and organic crystals with hydrogen in our tests, none with a Hubbard U, it put 14 formation energies 0.1 eV per atom below their measured enthalpies, and made volumes 5% too small, on average. Its competing phases and elements may have used any of our builds. Put on one zero, their energies agreed within 0.13 meV per atom in nine of ten, but about one magnetic run in fifty ended in another state."}, "notes": ["The hull is built from a list of measured and predicted phases of these elements, in the same method. Most of those were relaxed by a learned potential and then loosely by DFT, which in a few left the potential's cell as it was.", "In our tests the cohesive energies of 22 transition metals missed by 0.4 eV per atom on average, and a compound carries its elements' errors in proportion.", "The formation energy leaves out zero-point energy, which matters with so much hydrogen, and in our tests those of compounds rich in N–H bonds lay 0.06 to 0.19 eV per atom below their measured enthalpies.", "An organic compound can lie far above the hull and still keep, since its bonds change only over high barriers.", "The groups are judged by their atoms' distances, and leave out bonds to metals.", "A label such as N1 counts that element's sites, in the structure's order.", "The formation energy is relative to N₂ molecules, H₂ molecules, ferromagnetic fcc Co (lower in r²SCAN+rVV10 than its usual form), graphite and O₂ molecules.", "Our list of phases has no other structure of this formula, so none was compared.", "Without a U, the gap in r²SCAN+rVV10 of a compound with moments on an open d shell can be several times too narrow.", "r²SCAN+rVV10 can choose the wrong magnetic order, or give one to a crystal that really has none."], "caution": "Some of these results are doubtful; see the notes after them.", "values": {"formation_energy_eV_per_atom": -0.315, "energy_above_hull_meV_per_atom": 164, "cohesive_energy_eV_per_atom": 5.18, "band_gap_eV": 1.18, "gap_is_direct": false, "least_direct_gap_eV": 1.28, "density_g_per_cm3": 1.8, "volume_Å3_per_atom": 9.74, "magnetic_order": "ferrimagnetic", "kind_of_order_is_decided_in_this_method": false, "net_moment_μB_per_formula_unit": 3.0, "covalent_groups_of_non_metals_per_formula_unit": {"C6H4NO2": 2, "C10H9N2O2": 2, "OH": 2}, "dimensions_of_bonding": 2, "is_polar": false, "nearest_neighbours_Å": {"H–O": 0.97, "N–H": 1.03, "H–C": 1.08, "C–O": 1.24, "N–C": 1.33, "C–C": 1.38, "Co–O": 1.88}, "neighbours": {"N1 and N3": "2 C at 1.33 to 1.39 Å (106 to 118° apart) and 1 Co at 2.00 to 2.14 Å", "N2": "1 H at 1.03 Å and 2 C at 1.35 and 1.38 Å (C–N–C 108°)", "H1, H2, H3, H4, H5, H6, H7, H8, H9, H12, H13 and H14": "1 C at 1.08 to 1.09 Å", "H10": "1 O at 0.97 Å, facing 1 O at 2.00 Å (O–H···O 164°)", "H11": "1 N at 1.03 Å, facing 1 O at 1.73 Å (N–H···O 160°)", "Co1": "4 O (2 at 2.00 and 2 at 2.09 Å) and 2 N at 2.14 Å [CoO₄N₂ octahedron, angles 87 to 93°]", "Co2": "4 O (3 at 1.88 to 2.03 and 1 at 2.71 Å) and 1 N at 2.00 Å [1 more O at 3.23 Å]", "C1 and C14": "2 O at 1.24 to 1.28 Å (123 to 125° apart) and 1 C at 1.50 to 1.52 Å", "C2 and C7": "2 H at 1.09 Å (105 to 107° apart) and 2 C at 1.48 to 1.52 Å (C–C–C 113 to 114°)", "C3 and C8": "1 H at 1.08 Å, 1 N at 1.34 Å and 1 C at 1.38 to 1.39 Å (N–C–C 123°)", "C4, C5, C6, C9, C11 and C15": "1 H at 1.08 to 1.09 Å and 2 C at 1.38 to 1.40 Å (C–C–C 116 to 122°)", "C10": "3 C (2 at 1.39 and 1 at 1.50 Å)", "C12": "2 N at 1.33 and 1.35 Å and 1 C at 1.48 Å", "C13 and C16": "1 N at 1.38 to 1.39 Å and 2 C at 1.39 to 1.41 Å", "O1, O2 and O5": "1 C at 1.24 to 1.28 Å and 1 Co at 1.95 to 2.09 Å (C–O–Co 108 to 139°)", "O3": "1 H at 0.97 Å and 2 Co at 1.88 and 2.00 Å (Co–O–Co 119°)", "O4": "1 C at 1.24 Å and 1 Co at 2.71 Å (C–O–Co 74°)"}, "shortest_distances_of_other_pairs_Å": {"Co–C": 2.65, "Co–Co": 3.34}, "lowest_mixture_of_other_formulas": [{"formula": "(NH4)2CO3·H2O", "space_group": "Pnma", "share_of_atoms": 0.43, "formation_energy_eV_per_atom": -0.855, "structure_is_from": "OQMD"}, {"formula": "C", "share_of_atoms": 0.373}, {"formula": "NH3·H2O", "space_group": "Pbca", "share_of_atoms": 0.089, "formation_energy_eV_per_atom": -0.675}, {"formula": "NH4CH2O2N", "space_group": "Ibam", "share_of_atoms": 0.07, "formation_energy_eV_per_atom": -0.731, "structure_is_from": "the Materials Project"}, {"formula": "Co", "share_of_atoms": 0.038}], "energy_above_that_mixture_meV_per_atom": 164}, "structure": {"cell": {"a": 8.19, "b": 9.892, "c": 10.139, "alpha": 88.75, "beta": 88.26, "gamma": 69.53}, "sites": [["N", "2i", 0.143, 0.7756, 0.0306], ["N", "2i", 0.3534, 0.8978, 0.4352], ["N", "2i", 0.4784, 0.0343, 0.7076], ["H", "2i", -0.0087, 0.7125, 0.9049], ["H", "2i", 0.0327, 0.728, 0.5998], ["H", "2i", 0.0486, 0.1146, 0.4939], ["H", "2i", 0.036, 0.4797, 0.6658], ["H", "2i", 0.1418, 0.2365, 0.7751], ["H", "2i", 0.1517, 0.4477, 0.9409], ["H", "2i", 0.2356, 0.1915, 0.2507], ["H", "2i", 0.222, 0.5505, 0.5022], ["H", "2i", 0.2743, 0.2249, 0.4137], ["H", "2i", 0.2716, 0.0848, 0.995], ["H", "2i", 0.2636, 0.9078, 0.5114], ["H", "2i", 0.3075, 0.8197, 0.1586], ["H", "2i", 0.4686, 0.5598, 0.2161], ["H", "2i", 0.4815, 0.6169, 0.5578], ["Co", "1a", 0, 0, 0], ["Co", "2i", 0.3565, 0.9179, 0.8045], ["C", "2i", 0.0283, 0.9107, 0.7033], ["C", "2i", 0.053, 0.159, 0.3946], ["C", "2i", 0.0999, 0.6738, 0.9712], ["C", "2i", 0.1661, 0.4048, 0.6429], ["C", "2i", 0.1859, 0.5278, -0.0069], ["C", "2i", 0.2228, 0.2698, 0.7042], ["C", "2i", 0.235, 0.1528, 0.3523], ["C", "2i", 0.2743, 0.7335, 0.1157], ["C", "2i", 0.2722, 0.4459, 0.5508], ["C", "2i", 0.3185, 0.484, 0.0839], ["C", "2i", 0.3635, 0.5897, 0.1466], ["C", "2i", 0.3695, 0.0064, 0.3584], ["C", "2i", 0.3898, 0.1766, 0.6703], ["C", "2i", 0.4096, 0.3261, 0.1098], ["C", "2i", 0.4394, 0.3542, 0.5173], ["C", "2i", 0.4954, 0.2198, 0.5792], ["O", "2i", 0.0511, 0.0482, 0.1904], ["O", "2i", 0.1774, 0.9175, 0.6707], ["O", "2i", 0.2229, 0.0268, 0.9443], ["O", "2i", 0.3634, 0.2358, 0.0527], ["O", "2i", 0.4669, 0.7079, 0.8075]], "relaxed_in": "r²SCAN+rVV10", "before_relaxation": {"source": "a measured one from the Crystallography Open Database", "space_group": "P-1", "cell": {"a": 8.209, "b": 10.023, "c": 10.459, "alpha": 89.26, "beta": 87.75, "gamma": 68.91}, "sites": [["N", "2i", 0.145, 0.7725, 0.0395], ["N", "2i", 0.353, 0.9016, 0.4372], ["N", "2i", 0.4841, 0.0332, 0.7065], ["H", "2i", 0.0197, 0.6979, 0.9219], ["H", "2i", 0.0326, 0.7441, 0.5956], ["H", "2i", 0.0467, 0.1083, 0.4736], ["H", "2i", 0.0592, 0.4666, 0.6735], ["H", "2i", 0.1584, 0.2428, 0.7687], ["H", "2i", 0.1656, 0.4595, 0.9579], ["H", "2i", 0.2274, 0.1902, 0.2701], ["H", "2i", 0.2287, 0.5299, 0.5215], ["H", "2i", 0.2572, 0.2149, 0.4135], ["H", "2i", 0.2644, 0.0782, 0.9849], ["H", "2i", 0.2657, 0.9068, 0.4877], ["H", "2i", 0.3011, 0.8004, 0.1645], ["H", "2i", 0.4447, 0.564, 0.2162], ["H", "2i", 0.4951, 0.6245, 0.5398], ["Co", "1a", 0, 0, 0], ["Co", "2i", 0.3599, 0.9178, 0.8049], ["C", "2i", 0.0337, 0.911, 0.7057], ["C", "2i", 0.0436, 0.157, 0.3924], ["C", "2i", 0.1077, 0.6709, 0.9809], ["C", "2i", 0.1693, 0.4013, 0.6505], ["C", "2i", 0.1934, 0.5271, 0.0034], ["C", "2i", 0.2273, 0.2686, 0.7078], ["C", "2i", 0.2276, 0.1525, 0.356], ["C", "2i", 0.2711, 0.7307, 0.1241], ["C", "2i", 0.2728, 0.4397, 0.5586], ["C", "2i", 0.3197, 0.484, 0.0929], ["C", "2i", 0.3598, 0.5885, 0.1549], ["C", "2i", 0.3659, 0.007, 0.3606], ["C", "2i", 0.3924, 0.1752, 0.6708], ["C", "2i", 0.4114, 0.3265, 0.1194], ["C", "2i", 0.4366, 0.3492, 0.5212], ["C", "2i", 0.495, 0.2159, 0.5798], ["O", "2i", 0.0422, 0.0585, 0.1886], ["O", "2i", 0.1779, 0.926, 0.6724], ["O", "2i", 0.225, 0.0234, 0.9454], ["O", "2i", 0.3668, 0.2375, 0.0646], ["O", "2i", 0.4675, 0.7068, 0.8008]]}}, "measured": ["Measured at an unlisted temperature: a = 8.209 Å, b = 10.023 Å, c = 10.459 Å, α = 89.26°, β = 87.75° and γ = 68.91° (Yao et al., Dalton Transactions, 2008; COD 7003714). The relaxed volume is 4.1% smaller. In the measured cell, the relaxed fractional coordinates put every atom but H within 0.14 Å of its measured place, and every H within 0.30 Å. A measured place of H is often rough, above all where it was found with X-rays, which hardly see H and put it too near the atom that it is bonded to."], "notes_on_the_results": {"notes": ["DFT reaches this structure both by itself and after a learned potential has taken the relaxation's first steps. No distortion of lower symmetry was looked for, except any that an order of spins or orbitals brings, so the crystal may be unstable against one.", "Through its 2 N and 4 O, Co1 shares corners with 2 Co (Co–O–Co 119°). Through its 1 N and 4 O, Co2 shares a corner with 1 Co (Co–O–Co 119°). That count leaves out C.", "The strongest bonds, judged by their lengths, form layers, and the shortest contact between those is H–O at 1.73 Å. Between atoms other than H it is N–O at 2.73 Å.", "The magnetic order is undecided, since the lowest states are too close to rank with confidence.", "The gap depends on the order: in r²SCAN+rVV10 and on the same k-points, another state, with opposed spins and no net moment, has a gap that is 0.06 eV wider.", "The band gap runs from the top of the valence bands at the zone-boundary point k = (0, 0.5, 0.5) in the majority spin to the bottom of the conduction bands at the zone-boundary point k = (0.5, 0.5, 0) in the other. The least direct gap within one spin lies at the zone-boundary point k = (0.5, 0, 0). Here k is in the reciprocal axes of the conventional cell."]}, "run_times": {"relaxation_and_ground_state": ["The learned potential PET-OMat, first guess at the structure, which DFT may not use (79 atoms): 51 s on 4 vCPUs (AMD EPYC).", "r²SCAN+rVV10 single point, 27 runs: from 11 s (79 atoms, 18 k-points, light settings) to 44 s (158 atoms, 9 k-points, spin-polarised, light settings) on 16 vCPUs, summing to 11 min.", "r²SCAN+rVV10 relaxation, 9 runs (spin-polarised): from 29 s (79 atoms, 18 k-points, 2 steps) to 2.8 min (158 atoms, 12 k-points, 11 steps) on 16 vCPUs (AMD EPYC), summing to 12 min.", "r²SCAN+rVV10 single point with band energies, 2 runs (79 atoms, 60 k-points, spin-polarised): 83 s (bands at 37 k-points) and 2.1 min (bands at 71 k-points) on 16 vCPUs (AMD EPYC).", "Together these used 7.1 vCPU-hours."]}}